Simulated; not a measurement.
{"formula": "C12H16MgO8", "space_group": "P2_1/c", "property": "effective masses", "method": {"name": "r²SCAN+rVV10 without spin–orbit coupling or phonons, as the bare bands' conductivity masses, averaged over each edge's carriers at 300 K", "program": "The DFT code and BoltzTraP2 26.3.1"}, "notes": ["A carrier's mass is the harmonic mean over directions.", "The distance to the next band is the least at one k-point, among the states within 0.1 eV of the edge.", "A density-of-states mass gives the effective density of states at 300 K, and can lie under the conductivity mass where a band isn't parabolic.", "Values are capped at 50 mₑ. A heavier mass is only rough, and the interpolation's noise can make it far too light.", "Coordinates of k are in the reciprocal axes of the conventional cell.", "The remaining notes are on the crystal's structure and ground state.", "The gap in r²SCAN+rVV10 is typically 20 to 30% too narrow, by our tests."], "caution": "Some of these results are doubtful; see the notes after them.", "structure": {"cell": {"a": 11.954, "b": 7.652, "c": 7.041, "beta": 92.95}, "sites": [["Mg", "2a", 0, 0, 0], ["H", "4e", 0.0917, 0.1775, 0.2608], ["H", "4e", 0.1996, 0.6045, 0.9134], ["H", "4e", 0.2065, 0.1935, 0.5426], ["H", "4e", 0.2345, 0.6973, 0.5334], ["H", "4e", 0.2601, 0.0942, -0.0019], ["H", "4e", 0.2915, 0.1991, 0.221], ["H", "4e", 0.366, 0.6904, 0.818], ["H", "4e", 0.4549, 0.1115, 0.8169], ["C", "4e", 0.1058, 0.648, 0.1567], ["C", "4e", 0.2142, 0.6647, 0.0544], ["C", "4e", 0.228, 0.1802, 0.1059], ["C", "4e", 0.3979, 0.542, 0.0757], ["C", "4e", 0.4233, 0.6052, 0.8973], ["C", "4e", 0.475, 0.0626, 0.678], ["O", "4e", 0.0257, 0.753, 0.603], ["O", "4e", 0.1017, 0.5348, 0.284], ["O", "4e", 0.1306, 0.0981, 0.1758], ["O", "4e", 0.3004, 0.5767, 0.1618]], "relaxed_in": "r²SCAN+rVV10", "starting_structure": "a measured one from the Crystallography Open Database"}, "values": {"electron_mass_mₑ": 8.7, "electron_masses_by_direction_mₑ": {"along c": 4.7, "along b": 8.9, "normal to the bc plane": "over 50"}, "electron_density_of_states_mass_mₑ": 10, "effective_density_of_conduction_states_at_300_K_per_cm3": 8.3e+20, "conduction_bottom_at": "zone-boundary point k = (0, 0.5, 0.5)", "distance_to_the_next_conduction_band_eV": 0.0, "hole_mass_mₑ": 45, "hole_masses_by_direction_mₑ": {"along b": 29, "along c": 32, "normal to the bc plane": "over 50"}, "hole_density_of_states_mass_mₑ": 16, "effective_density_of_valence_states_at_300_K_per_cm3": 1.6e+21, "valence_top_at": "zone-boundary point k = (0.5, 0, 0)", "distance_to_the_next_valence_band_eV": 0.0}, "ground_state": {"method": "r²SCAN+rVV10", "program": "dft", "energy_above_hull_meV_per_atom": 192, "magnetic_order": "none"}, "notes_on_the_results": {"notes": ["Electrons, whose edge lies at the zone-boundary point k = (0, 0.5, 0.5): 4.65 mₑ along c, 8.91 along b and 64 normal to the bc plane, with a harmonic mean of 8.75. Their density-of-states mass, with all bands and valleys, is 10.3 mₑ. Two bands meet at the edge, to within 5 meV.", "Holes, whose edge lies at the zone-boundary point k = (0.5, 0, 0): 29.2 mₑ along b, 32.0 along c and 1200 normal to the bc plane, with a harmonic mean of 45.3. Their density-of-states mass, with all bands and valleys, is 16.0 mₑ. At the edge's own wavevector, the next band lies 0.10 eV lower. Among the states within 0.1 eV of the edge, that vertical distance falls to zero.", "The remaining notes are on the crystal's structure and ground state.", "Its volume ends 6% smaller than in the measured structure from which it began."], "on_the_method": {"known_error": "We have no test on bands as narrow as its electrons' and holes', whose masses depend strongly on the functional, and whose real carriers often hop as small polarons."}}, "run_times": {"this_property": ["r²SCAN+rVV10 single point with band energies, 5 runs (74 atoms, 18 k-points): from 10 s (bands at 9 k-points) to 71 s (bands at 320 k-points) on 16 vCPUs (AMD EPYC), summing to 3.5 min.", "BoltzTraP2, band interpolation and Boltzmann transport (74 atoms, 4 bands, 136 irreducible k-points): 3 s on 4 vCPUs (AMD EPYC).", "Together these used 56 vCPU-minutes."]}}